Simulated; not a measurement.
{"formula": "ZrRh4Pt7", "space_group": "P-1", "property": "plasma frequency and Fermi velocity", "method": {"name": "r²SCAN", "program": "The DFT code and BoltzTraP2 26.3.1", "known_error": "In our tests on 28 metals, its plasma frequencies missed the measured ones by 13% in the median and were mostly too high, most of all in the magnets Fe and FeSn, at 1.7 and 2.6 times the measured."}, "notes": ["BoltzTraP2 interpolated the bands from 12638 irreducible k-points. The sums over the Fermi surface are at 300 K, without spin–orbit coupling. The plasma frequency is Drude's, unscreened. All electrons are taken to have one mean free path λ, which isn't calculated. Correlations that make electrons heavier are left out."], "caution": "Some of these results are doubtful; see the notes after them.", "structure": {"cell": {"a": 4.832, "b": 5.537, "c": 7.329, "alpha": 112, "beta": 90.31, "gamma": 90.02}, "sites": [["Zr", "1a", 0, 0, 0], ["Rh", "2i", 0.1637, 0.0826, 0.6616], ["Rh", "2i", 0.3266, 0.6693, 0.3306], ["Pt", "1c", 0, 0.5, 0], ["Pt", "2i", 0.1694, 0.5801, 0.6627], ["Pt", "2i", 0.3401, 0.1607, 0.3296], ["Pt", "2i", 0.4987, 0.2534, 0.9992]], "relaxed_in": "r²SCAN", "starting_structure": "a calculated one from the Alexandria database"}, "values": {"plasma_frequency_eV": 4.1, "rms_fermi_velocity_1e5_m_per_s": 2.81, "resistivity_times_mean_free_path_1e-16_ohm_m2": 9.33, "lowest_plasma_frequency_eV": 3.27, "highest_plasma_frequency_eV": 5.02, "resistivity_times_mean_free_path_along_best_axis_1e-16_ohm_m2": 6.77, "resistivity_times_mean_free_path_along_worst_axis_1e-16_ohm_m2": 13.0}, "ground_state": {"method": "r²SCAN", "program": "dft", "energy_above_hull_meV_per_atom": 66, "magnetic_order": "none"}, "notes_on_the_results": {"notes": ["The plasma frequency is 5.02 eV at 5° from b, 3.82 at 6° from a and 3.27 at 3° from the normal to the ab plane, with a root mean square of 4.10. On their own k-mesh, these sums have 1.23 states per eV and atom at the Fermi level.", "The resistivity times λ is 6.77 × 10⁻¹⁶ Ω m² at 7° from b, 10.3 at 9° from a and 13.0 at 6° from the normal to the ab plane, with a harmonic mean of 9.33.", "These figures aren't quite converged: between the two densest k-meshes that were used, the lowest, the middle and the highest plasma frequency differ by 0.09, 0.16 and 0.18 eV, and their root mean square by 4%."]}, "run_times": {"this_property": ["r²SCAN single point with band energies, 30 runs (12 atoms, 240 k-points): from 24 s (bands at 761 k-points) to 79 s (bands at 742 k-points) on 16 vCPUs, summing to 24 min.", "BoltzTraP2, band interpolation and Boltzmann transport, 3 runs (12 atoms, 13 bands): from 4 s (211 irreducible k-points) to 12 s (1,522 irreducible k-points) on 4 vCPUs (AMD EPYC), summing to 20 s.", "BoltzTraP2, band interpolation and Boltzmann transport, 2 runs (12 atoms, 13 bands): 40 s (4,448 irreducible k-points) and 7.5 min (12,638 irreducible k-points) on 32 vCPUs.", "Together these used 11 vCPU-hours."]}}